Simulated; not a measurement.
{"formula": "IrPS", "space_group": "P2_13", "property": "dielectric response", "method": {"name": "r²SCAN perturbation theory, at 0 K", "program": "dft", "known_error": "In our tests against measurements, in r²SCAN, electronic permittivities over 5, in transition metals' compounds, were typically 16% too high (12 crystals), and static ones under 20 in those compounds were 13% off (10, mostly measured at room temperature)."}, "notes": ["The indices and the reflectance, at normal incidence, hold well below the gap and above the vibrations, and the polarisability is by Clausius and Mossotti's relation.", "Tensors have x along a and y in the plane of a and b, and a Born tensor is that of the atom at its site's listed position, with a row for each direction of the field.", "The listed frequencies are harmonic, at Γ and transverse, with each degenerate set given once. Stability away from Γ wasn't calculated.", "The static permittivity is for a cell that keeps its shape, so it leaves out any part from a piezoelectric strain.", "The values leave out spin–orbit coupling.", "The remaining notes are on the crystal's structure and ground state.", "The gap in r²SCAN is typically 20 to 30% too narrow, by our tests."], "caution": "Some of these results are doubtful; see the notes after them.", "values": {"static_permittivity": 15.6, "electronic_permittivity": 13.0, "ionic_permittivity": 2.6, "refractive_index": 3.61, "principal_refractive_indices": [3.608, 3.608, 3.608], "birefringence": 0.0, "reflectance_below_the_gap": 0.32, "electronic_polarisability_Å3_per_formula_unit": 8.69, "static_permittivity_tensor": [[15.6, 0, 0], [0, 15.6, 0], [0, 0, 15.6]], "electronic_permittivity_tensor": [[13.0, 0, 0], [0, 13.0, 0], [0, 0, 13.0]], "born_charges_e": [{"site": "Ir", "mean": -3.23, "tensor": [[-3.23, -0.47, -0.4], [-0.4, -3.23, -0.47], [-0.47, -0.4, -3.23]]}, {"site": "P", "mean": 2.87, "tensor": [[2.87, 0.3, 0.1], [0.1, 2.87, 0.3], [0.3, 0.1, 2.87]]}, {"site": "S", "mean": 0.37, "tensor": [[0.37, 0.04, 0.41], [0.41, 0.37, 0.04], [0.04, 0.41, 0.37]]}], "infrared_active_frequencies_cm-1": [146, 185, 327, 352, 366, 406, 446, 473], "permittivity_that_each_adds": [0.03, 0.07, 0.84, 0.3, 0.3, 0.61, 0.4, 0.05], "other_optical_frequencies_cm-1": [139, 156, 316, 350, 395, 434], "highest_polar_longitudinal_frequency_cm-1": 475}, "structure": {"cell": {"a": 5.667}, "sites": [["Ir", "4a", 0.2562, 0.2562, 0.2562], ["P", "4a", 0.8616, 0.8616, 0.8616], ["S", "4a", 0.64, 0.64, 0.64]], "relaxed_in": "r²SCAN", "starting_structure": "a calculated one from the Materials Project"}, "ground_state": {"method": "r²SCAN", "program": "dft", "energy_above_hull_meV_per_atom": 14, "magnetic_order": "none"}, "notes_on_the_results": {"notes": ["The k-mesh may be coarse for the vibrations. It wasn't refined further, since a small error in their forces would change the static permittivity by under 4%.", "Of the 2.60 that the ions add to the mean permittivity, 0.84 comes from the vibration at 327 cm⁻¹ (kinetic energy 48% S, 40% P and 12% Ir), 0.61 from that at 406 cm⁻¹ (95% P) and 0.40 from that at 446 cm⁻¹ (73% P and 26% S). The polar vibrations' mean frequency, weighted by what each adds and taken over inverse squares, is 354 cm⁻¹. That leaves out those under 185 cm⁻¹, which together add only 0.03.", "The lowest optical vibration's kinetic energy is 93% Ir, and the highest one's 61% P and 39% S.", "The remaining notes are on the crystal's structure and ground state.", "The crystal lies 14 meV per atom above another structure of this formula, one built by analogy with a form of IrSbS, in space group Pca2_1."]}, "run_times": {"this_property": ["r²SCAN DFPT Γ-point phonons, permittivity and Born charges with their ground state (12 atoms, 5×5×5 k-mesh, further k-points of its own for the field's response): 25 s on 16 vCPUs (AMD EPYC)."]}}